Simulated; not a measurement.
{"formula": "Cu3ZnCr8Se16", "space_group": "R3m", "property": "lattice thermal conductivity", "of": {"temperature_K": 300}, "method": {"name": "the phonons' Boltzmann equation with three-phonon, four-phonon and isotope scattering but none by electrons or spins, and wave-like tunnelling between branches, on forces from r²SCAN", "program": "The DFT code, phono3py 4.13 and FourPhonon 1.3, with our own scripts for the force constants", "known_error": "In our test on six metals, against the lattice's part in published calculations that have the electrons' scattering, three came within 15% and three were about 2 to 4 times too high, and four carbides and nitrides that we checked for their high values were 4 to 9 times too high."}, "notes": ["The conductivity is a mean over directions, for the perfect lattice as it is at 0 K, whether or not that survives to this temperature.", "The force constants were fitted to the forces in 50 randomly displaced supercells, without the long-range forces of Born charges, which need a gap.", "The forces are those of the ferromagnetic state that was calculated, at 0 K. Heat that the spins carry is left out, and so is their scattering of phonons. That scattering would lower the lattice's part, above all where the spins are disordered.", "In r²SCAN the crystal has no gap, or one of under 0.1 eV. Heat that electrons carry, which is most of a good metal's, is left out, and so is their scattering of phonons. In our test, InAs, InSb and black phosphorus, whose calculated gaps are under 0.1 eV, came within 13% of their measured conductivities. Cu, TiC and θ-TaN came within 15% of the lattice's part in published calculations that have that scattering, but W was 4 times as high. Al was about 2 to 3.5 times as high as published even without it. TiN, HfN, TaC and NbC, which were checked for their high values, were 4 to 9 times as high as published lattice parts.", "The strongest bonds set the cubic forces' share, which says little of a loosely held atom.", "The carriers' medians are weighted by the heat that each mode carries, and that of the free path needn't be the product of the other two. These medians follow whichever modes still carry the heat, so more scattering can raise them.", "Branches are counted from the lowest at each wavevector.", "The phonons' mesh has 225 wavevectors, and a listed mode's share of the heat is that of all its equivalent wavevectors together. The modes nearest Γ also stand for the longer waves that the mesh misses, so their shares, and those of the lowest frequencies, depend on the mesh.", "Tunnelling between branches is in the conductivity, and is left out of the shares of the heat and of the medians.", "The crystal is taken as perfectly ordered, and any mixing of its elements on one kind of site, as in a solid solution, would usually lower the conductivity, and greatly if their masses differ widely.", "But for a few atoms, the crystal's cell is nearly 2 copies of a smaller one.", "The smaller cell's bands and phonon branches are folded into this one's zone, so a gap may be direct, or a state or mode lie at Γ, only by that folding.", "An element's sites are numbered in the order in which the structure lists them.", "The heat capacity and the diffusivity too are the vibrations' alone.", "The supercells' electrons are smeared by 0.2 eV, which weakens any anomaly that comes from the Fermi surface.", "Wavevectors q are in the reciprocal axes of the conventional cell.", "The remaining notes are on the crystal's structure and ground state.", "Without a U, r²SCAN can turn an insulating sulfide or selenide with moments into a metal, as r²SCAN did GaV₄S₈ in our tests, though most such metals had no gap in HSE06 either.", "r²SCAN can give a metal moments that are too large, or that the real one lacks, and can choose the wrong order."], "caution": "Some of these results are doubtful; see the notes after them.", "structure": {"cell": {"a": 7.37, "c": 36.041}, "sites": [["Cu", "3a", 0, 0, 0], ["Cu", "3a", 0, 0, 0.1249], ["Cu", "3a", 0, 0, 0.5], ["Zn", "3a", 0, 0, 0.6249], ["Cr", "3a", 0, 0, 0.3134], ["Cr", "3a", 0, 0, 0.8121], ["Cr", "9b", 0.1654, 0.8346, 0.8949], ["Cr", "9b", 0.1657, 0.8343, 0.3964], ["Se", "3a", 0, 0, 0.1907], ["Se", "3a", 0, 0, 0.4341], ["Se", "3a", 0, 0, 0.6924], ["Se", "3a", 0, 0, 0.9336], ["Se", "9b", 0.1542, 0.8458, 0.269], ["Se", "9b", 0.1574, 0.8426, 0.7696], ["Se", "9b", 0.1762, 0.8238, 0.0223], ["Se", "9b", 0.1763, 0.8237, 0.5215]], "relaxed_in": "r²SCAN", "starting_structure": "a calculated one from the Materials Project"}, "values": {"conductivity_W_per_m_K": 10, "conductivity_by_axis_W_per_m_K": {"a": 10, "b": 10, "c": 11}, "isotopically_pure_conductivity_W_per_m_K": 10, "conductivity_in_100_nm_grains_W_per_m_K": 5.1, "frequency_below_which_heat_is_carried_in_100_nm_grains_cm-1": {"50%": 60, "90%": 123}, "percent_of_heat_by_the_lowest_three_branches_in_100_nm_grains": 47, "lattice_thermal_diffusivity_mm2_per_s": 5.3, "isochoric_heat_capacity_MJ_per_m3_K": 1.93, "heat_carriers": {"median_free_path_nm": 98, "median_speed_km_per_s": 2.3, "median_lifetime_ps": 33, "percent_of_heat_capacity_that_carries_half_the_heat": 1.0}, "frequency_below_which_heat_is_carried_cm-1": {"50%": 48, "90%": 96}, "percent_of_heat_by_frequency_cm-1": {"0 to 20": 7, "20 to 40": 30, "40 to 60": 31, "60 to 80": 16, "80 to 100": 6, "100 to 120": 4, "120 to 140": 3, "over 140": 3}, "percent_of_heat_by_branch": {"1": 22, "2": 26, "3": 17, "4": 9, "5": 7, "6": 3, "7 to 84": 16}, "modes_that_carry_the_most_heat": [{"branch": 3, "at": "q = (1/5, 0, 0)", "equivalent_wavevectors": 6, "frequency_cm-1": 48, "speed_km_per_s": 4.4, "lifetime_ps": 34, "percent_of_heat": 2.9}, {"branch": 1, "at": "q = (1/5, 0, 1/3)", "equivalent_wavevectors": 6, "frequency_cm-1": 26, "speed_km_per_s": 2.3, "lifetime_ps": 140, "percent_of_heat": 2.9}, {"branch": 3, "at": "q = (0, 0, 1/3)", "equivalent_wavevectors": 2, "frequency_cm-1": 14, "speed_km_per_s": 4.7, "lifetime_ps": 430, "percent_of_heat": 2.8}, {"branch": 2, "at": "q = (1/5, 0, 0)", "equivalent_wavevectors": 6, "frequency_cm-1": 24, "speed_km_per_s": 2.2, "lifetime_ps": 120, "percent_of_heat": 2.6}, {"branch": 1, "at": "q = (1/5, 0, 2/3)", "equivalent_wavevectors": 6, "frequency_cm-1": 29, "speed_km_per_s": 2.3, "lifetime_ps": 150, "percent_of_heat": 2.5}, {"branch": 3, "at": "q = (0, 1/5, 1/3)", "equivalent_wavevectors": 6, "frequency_cm-1": 50, "speed_km_per_s": 4.5, "lifetime_ps": 31, "percent_of_heat": 2.5}, {"branch": 2, "at": "q = (1/5, 0, 2/3)", "equivalent_wavevectors": 6, "frequency_cm-1": 29, "speed_km_per_s": 2.3, "lifetime_ps": 140, "percent_of_heat": 2.4}, {"branch": 2, "at": "q = (1/5, 0, 1/3)", "equivalent_wavevectors": 6, "frequency_cm-1": 26, "speed_km_per_s": 2.4, "lifetime_ps": 100, "percent_of_heat": 2.3}], "heat_capacity_weighted_anharmonic_linewidth_percent_of_frequency": 0.67, "cubic_forces_at_classical_thermal_displacements_percent_of_harmonic": 19, "four_phonon_percent_of_heat_carrying_phonons_scattering": 6, "tunnelling_percent_of_conductivity": 3}, "ground_state": {"method": "r²SCAN", "program": "dft", "energy_above_hull_meV_per_atom": 3, "magnetic_order": "ferromagnetic"}, "notes_on_the_results": {"notes": ["Its phonons live so long that scattering by electrons, which is left out, may well dominate. So the conductivity may be several times too high, and fall too fast with temperature.", "The conductivity would be 7% higher without four-phonon scattering, and 1% lower in the relaxation-time approximation.", "Our own correction for the longest sound waves, which phono3py's mesh samples poorly, gives 4% of the conductivity.", "The grains' walls are taken to scatter every phonon. The conductivity in grains includes 0.28 W/(m K) of tunnelling, which was calculated again with the walls' scattering added to the modes' widths.", "By the fitted force constants, the lowest optical mode at Γ is 53 cm⁻¹, moving the atoms mostly perpendicular to c, with 69% of its kinetic energy on Se (11% on Se6 and 11% on Se5) and 23% on Cr (12% on Cr4 and 11% on Cr3); and the lowest mode of the waves that double the cell, at q = (0, 0, 3/2), is 31 cm⁻¹, moving the atoms mostly perpendicular to c, with 66% of its kinetic energy on Se (18% on Se7 and 17% on Se5) and 21% on Cr. Under 40 cm⁻¹ the fit can be off by tens of cm⁻¹, and can hide a weak instability. A mode can be low because its atoms are heavy, so these shares needn't show which atom is held most loosely.", "A separate calculation of its harmonic spectrum, by frozen waves, found no imaginary mode at its own wavevectors.", "The remaining notes are on the crystal's structure and ground state.", "The ground state's Fermi level lies about 0.5 eV below a gap of about 0.5 eV, with 3 holes between them for every 28 atoms."]}, "run_times": {"this_property": ["Drawing of randomly displaced supercells: 2 s on 4 vCPUs (Intel Xeon).", "r²SCAN single point, 54 runs (spin-polarised): from 72 s (84 atoms, 16 k-points) to 15 min (140 atoms, 16 k-points) on 16 vCPUs, summing to 4.5 h.", "phono3py and FourPhonon, phonon Boltzmann transport with three-phonon scattering and randomly sampled four-phonon processes, after a fit of force constants to given forces (28 atoms, 225 three-phonon q-points): 8.2 min on 16 vCPUs (Intel Xeon).", "Together these used 74 vCPU-hours."]}}